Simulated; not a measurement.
{"film": "amorphous In–Ga–Zn oxide (In:Ga:Zn = 1:3:6)", "defect": "one added H", "method": "Plane-wave PAW DFT in VASP 6.6.1, with the potentials In_d, Ga_d_GW, Zn, O and H, at 450 eV, in a periodic amorphous cell of about 72 metal atoms, made self-consistent at the one k-point (¼, ¼, ¼). Each run begins with a rough one in PBEsol, which in a charged cell gives a BRMIX warning, as it starts from neutral atoms. Every run is a single point at a structure that r²SCAN relaxed in our DFT code, in a cell that a learned potential had quenched. A defect's structure is a minimum from a search about one site. It needn't be the lowest there, nor its charge the stable one. The cell has one defect for about 100 O, and a uniform background cancels any charge. Its O are matched to the perfect film's by the least movement, which also names any vacant site, and a distance from the defect is from the nearest of that site and its H. r²SCAN and LAK are meta-GGAs, and HSE06 is a screened hybrid. A shift is a core electron's binding energy, as XPS sees it, less its element's mean in the perfect cell. An initial-state shift has no hole, and is that of the depth of r²SCAN's 1s level, for the metals too. A shift with the hole comes from the cost in total energy of taking an electron from one atom's O 1s, In 3d, Ga 2p or Zn 2p shell and out of the cell, while the valence electrons relax, without spin, and the atoms and the other core electrons are held. That cost less the 1s level's depth is set against its mean over eight O, or two atoms of that metal, drawn at random from the perfect cell, and the difference is added to the initial-state shift. A defect's cell is aligned with the perfect one on the levels of the half of the atoms that lie furthest from the defect. The atoms described are any hydroxyl's O, the nearest metal to any H on metal and, where electrons are trapped, the nearby metal or pair of metals whose spheres gain most s electrons in r²SCAN. Beside an H, those must also match the metals that hold the electrons in our DFT code. If that leaves no O or no metal, the most changed one is added, which is that within 4 Å whose 1s level the defect moves most, up or down. In, Ga and Zn count as bonded to O within 2.65, 2.35 and 2.5 Å, and to H within 2.45, 2.2 and 2.25, and H to O within 1.3.", "film's_making": "The film is modelled by 8 cubic, periodic and stoichiometric cells of 154 atoms, with no surface and no hydrogen of their own. A learned potential cooled each from a melt, at 10 K/ps from 1,900 to 700 K, at no pressure. r²SCAN relaxed the cells to zero pressure, though a cube keeps a shear stress of about 1 GPa, and aged them: it put a vacancy (neutral, and +2) or a proton at each O, or a hydride beside each metal atom, relaxed, undid that and relaxed again, and kept any form that was over 0.04 eV lower with no O–O or metal–metal bond. A wider search can still find lower ones. A sputtered or ALD film isn't made so, and its structure may differ.", "known_errors": "An initial-state shift can have the wrong sign beside a defect: in our first 450 or so defects, r²SCAN's hole added 0.4 to 1.0 eV at a hydroxyl, and took 0.3 to 1.0 eV from a metal with trapped electrons, 0.2 ± 0.1 from a hydride's metal and 0.1 ± 0.2 from an O beside a vacancy. Beside a charged defect that was alone, with no free carriers, the shifts would be roughly 0.2 eV higher for each positive charge and lower for each negative one, which can be 100% of them, and that isn't added. The few drawn atoms leave the zero of the shifts with a hole unsure by about 0.04 eV, or 8% of a shift of 0.5 eV. In five defects' cells, a cutoff of 600 eV or four k-points moved r²SCAN's shifts by at most 0.01 eV, or 2% of their mean size. Between gases, such shifts were within about 5% of those of PySCF with all electrons, though each metal had only two or three gases. No larger cell was tried, and no second code has repeated a film.", "lab_check": "Against hydroxyls' measured O 1s shifts in eight crystalline hydroxides and oxyhydroxides, r²SCAN's were 14% (0.16 eV) off on average, mostly too small, which passes our bar of 25%. LAK's and HSE06's were 12% off. In amorphous InGaZnO₄, ZnGa₂O₄ and ZnAl₂O₄, seven separations of O 1s from a metal's line, less the same in that metal's own oxide, were 92% (0.23 eV) off in r²SCAN, which misses that bar, though the sources themselves scatter by 0.1 to 0.3 eV. The shifts of metal–metal bonds in GaSe and InSe had the right sign and were 33% too small, but are too few for a test. No shift at a vacancy or a hydride was checked.", "series": "XPS shifts: added H atoms in amorphous In–Ga–Zn oxide (In:Ga:Zn = 1:3:6)", "cell": {"name": "cell 3, site 127", "atoms_with_no_defect": "In7 Ga21 Zn42 O84", "side_Å": 12.53, "film's_density_g/cm³": 5.44}, "charge": "−1", "hydrogen_is": "a hydroxyl", "atoms_within_4_Å_of_the_defect_or_described_below,_by_their_numbers_in_this_cell,_xyz_in_Å": "H 154: 0.00 0.00 0.00; O 147: 0.51 -0.30 -0.76; O 129: -1.56 -0.97 1.44; Zn 61: 2.31 0.34 -0.45; Ga 19: -0.71 -0.97 -2.10; O 127: 0.81 1.60 1.84; O 149: -2.22 -0.02 -1.37; Zn 48: -2.56 0.45 0.44; Ga 9: -1.16 -2.61 0.54; O 141: 0.62 -2.99 0.89; O 137: 2.90 -0.57 1.23; Zn 43: 1.75 -1.92 1.92; O 136: -1.48 -2.58 -1.26; Zn 28: -0.78 -0.66 3.26; O 90: -2.27 2.29 1.16; Zn 65: 1.60 2.97 0.73; Zn 53: -0.88 2.29 2.53; O 100: -0.71 0.42 -3.46; Zn 55: -2.29 1.49 -2.45; O 93: 2.94 2.19 -0.49; O 123: 0.51 -2.07 -3.11; O 107: 3.42 -0.72 -1.71; O 151: 1.01 -1.04 3.62; In 2: 2.43 0.91 2.93; O 87: 0.21 3.96 -0.32; In 0: -5.08 0.02 -0.04", "about_this_form": ["In r²SCAN this form's highest filled level lies over the conduction edge or within 0.3 eV of it, so in a larger cell the band may take its electrons.", "Its H is bonded as at charge +1, and metals nearby trap the two further electrons. Except in Ga-rich films with no In, such forms nearly always lie over their site's form at +1 in HSE06, even with the Fermi level at the conduction edge."], "atoms": [{"line": "O 1s of atom 147", "is": "a hydroxyl's O", "neighbours_(and_how_many_O_each_metal_has)": "Ga at 1.93 Å (5 O), Zn at 1.93 Å (4 O); H at 0.966 Å", "from_the_defect_Å": 0.97, "in_the_perfect_film": "Ga at 1.85 Å (4 O), Zn at 1.89 Å (4 O), Zn at 1.94 Å (4 O)", "moved_from_there_Å": 0.53, "initial-state_shift_in_r²SCAN_eV": 0.38, "of_which_the_change_from_the_perfect_film_eV": 0.63, "shift_with_the_hole_eV": {"r²SCAN": 1.25, "LAK": 1.4, "HSE06": 1.24}}, {"line": "In 3d of atom 0", "is": "a metal with a share of the trapped electrons", "neighbours": "O at 2.16, 2.18, 2.24 and 2.43 Å; nearest metal Zn at 2.60 Å", "from_the_defect_Å": 5.08, "in_the_perfect_film": "O at 2.05, 2.09, 2.10, 2.13 and 2.19 Å; nearest metal Zn at 2.86 Å", "moved_from_there_Å": 0.27, "s_electrons_gained_in_r²SCAN": 0.19, "initial-state_shift_in_r²SCAN_eV": -0.08, "of_which_the_change_from_the_perfect_film_eV": 0.1, "shift_with_the_hole_eV": {"r²SCAN": -0.67, "LAK": -0.68, "HSE06": -0.75}}, {"line": "Zn 2p of atom 48", "is": "a metal with a share of the trapped electrons", "neighbours": "O at 1.90, 2.00 and 2.01 Å; nearest metal In at 2.60 Å", "from_the_defect_Å": 2.64, "in_the_perfect_film": "O at 1.94, 1.99, 2.01 and 2.02 Å; nearest metal Zn at 2.94 Å", "moved_from_there_Å": 1.19, "s_electrons_gained_in_r²SCAN": 0.07, "initial-state_shift_in_r²SCAN_eV": 0.37, "of_which_the_change_from_the_perfect_film_eV": 0.38, "shift_with_the_hole_eV": {"r²SCAN": -0.3, "LAK": -0.39, "HSE06": -0.36}}], "other_atoms_within_4_Å": {"columns": "the atom (and its neighbours), its distance from the defect in Å, its initial-state shift in r²SCAN, and the change in that from the perfect film, in eV", "rows": ["O 129 (GaZn3) 2.34 0.38 0.00", "Zn 61 (4 O) 2.38 -0.22 -0.09", "Ga 19 (5 O, was 4 O) 2.42 -0.44 -0.33", "O 127 (InZn2) 2.57 -0.36 -0.10", "O 149 (GaZn2, was InZn3) 2.60 -0.99 -0.76", "Ga 9 (4 O) 2.91 -0.37 -0.23", "O 141 (GaZn2) 3.18 -0.20 -0.25", "O 137 (In2Zn2) 3.20 -0.27 -0.15", "Zn 43 (4 O) 3.23 -0.09 -0.21", "O 136 (Ga2Zn) 3.23 -0.40 -0.64", "Zn 28 (4 O) 3.42 0.13 -0.05", "O 90 (InZn3) 3.43 0.18 -0.12", "Zn 65 (4 O) 3.46 -0.21 -0.07", "Zn 53 (4 O) 3.52 -0.07 -0.01", "O 100 (GaZn3) 3.55 -0.51 -0.64", "Zn 55 (4 O) 3.67 -0.39 -0.31", "O 93 (Ga2Zn2) 3.70 0.10 -0.42", "O 123 (GaZn2) 3.78 -0.35 -0.56", "O 107 (InZn3) 3.89 -0.38 -0.11", "O 151 (InGaZn2) 3.90 -0.11 -0.09", "In 2 (6 O, was 5 O) 3.91 0.04 -0.08", "O 87 (InZn3) 3.98 -0.23 -0.42"]}, "initial-state_shifts_in_r²SCAN_of_the_cell's_83_O_other_than_a_hydroxyl's": {"mean_change_from_the_perfect_film_of_the_13_within_4_Å_eV": -0.33, "greatest_eV": {"here": 0.88, "at_the_same_sites_in_the_perfect_film": 1.12}, "number_over_+0.8_eV": {"here": 1, "at_the_same_sites_in_the_perfect_film": 1}}, "rough_addition_to_the_shifts_beside_the_defect_if_it_were_alone,_with_no_background_or_free_carriers,_as_a_point_charge_in_the_film's_calculated_static_permittivity_eV": -0.23, "mean_seconds_for_one_hole_on_16_vCPUs,_with_the_last_two_starting_from_r²SCAN's_orbitals": {"the start in PBEsol": 219, "r²SCAN": 290, "LAK": 380, "HSE06": 1966}, "run_times": ["r²SCAN ground state, with core levels and field gradients, in VASP, 2 runs (154 to 155 atoms): 341 to 355 s each on 16 vCPUs (AMD EPYC).", "single points with a core hole in r²SCAN, then LAK, then HSE06, in VASP, 3 runs (155 atoms): 1,895 to 4,126 s each on 16 vCPUs (AMD EPYC, Intel Xeon).", "LAK ground state, with core levels and field gradients, in VASP (155 atoms): 664 s on 16 vCPUs (AMD EPYC).", "HSE06 ground state, with core levels and field gradients, in VASP (155 atoms): 1,780 s on 16 vCPUs (Intel Xeon)."]}